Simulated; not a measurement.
{"material": "amorphous SiO₂/largely crystalline HfO₂ with an oxide layer of 75% Gd and 25% Ge", "family": "dipole layers between amorphous silica and largely crystalline hafnia", "design": {"dopant": "Ge", "codopant": "Gd", "share": 75}, "added_cations_1e14_per_cm2": {"Gd": 5.44, "Ge": 1.81}, "method": "Learned potentials made this structure. NEP89 quenched the two films, and PET-MAD relaxed them, and then, with every mass set to 25 u, melted the middle of the stack at 5000 K, held it at 3200 K for 4.5 ps, cooled it to 1400 K in 9 ps and then to 100 K, and relaxed it. r²SCAN in VASP at 420 eV (PAW, Γ point, dipole correction) then relaxed it for up to 12 steps, towards 0.12 eV/Å. Atoms tagged 0 stayed where the potentials put them, and those tagged 2 moved as one body. A threshold shift is the vacuum step of a blank, which is the same stack with a layer of HfO₂, less this stack's. The learned potential is poor for open 4f shells, so it melted Y in place of Gd, and only the DFT relaxation tells the two apart. There Gd is trivalent, with its 4f electrons held in the core, so their levels are left out of the gap. Our DFT code has no PAW file of Eu, Gd or Yb with 4f in the core, so VASP calculated these cells. The undoped ones are our DFT code's.", "check_against_measurements": "This method missed its check: for six elements, differences between mean shifts were 0.32 V off, where 0.25 was allowed and predicting no change gives 0.44. That supports a large change's direction, and not its size. The other quantities are unchecked. Measured with Gd alone, in other stacks: about −0.35 V from a cap of unknown dose, though +0.11 V without the gate's silicon overlayer (Caraveo-Frescas et al., Applied Physics Letters, 2012). No measured shift was compared for Ge.", "limits": "There is no silicon channel, gate metal or fixed charge, and the layer was put at the interface by hand. The potentials have no explicit long-range electrostatics. PET-MAD's energies favour large dipoles more than r²SCAN's do, so it probably exaggerates differences between layers. The slab's free faces can set its gap. The melt's height is fixed by an assumed volume for each oxide, which the added thickness mostly repeats.", "note": "This is one small glass. Its step scatters from glass to glass by 0.6 to 1.2 V, depending on the layer, so only the mean of many is a prediction. A state's shares are of its weight inside VASP's PAW spheres, and another division would give other shares.", "zero_of_the_shifts": "The blank only adds HfO₂ to HfO₂, which should shift nothing, yet its vacuum step lies 0.26 ± 0.05 V from that of the stack with no layer, for an unknown cause. So the zero of these shifts is unsure by about that much, and those from the blank were mostly more negative than the measured ones.", "threshold_shift_of_all_cells_V": {"mean": -0.382, "standard_error": 0.074, "cells": 127, "mean_from_the_stack_with_no_layer": -0.122}, "r2SCAN": {"vacuum_step_hafnia_less_silica_eV": -1.38, "slab_gap_eV": 3.97, "highest_filled_state_shares": {"Si": 0.0, "O": 0.9, "Hf": 0.07, "Ge": 0.0, "Gd": 0.02}, "lowest_empty_state_shares": {"Si": 0.0, "O": 0.32, "Hf": 0.42, "Ge": 0.2, "Gd": 0.05}, "threshold_shift_V": -0.236, "largest_force_left_eV_per_angstrom": 0.19, "dopants": {"Gd": {"effective_coordination_number": 5.83, "oxygen_bond_angstrom": 2.316, "share_of_its_oxygens_on_Si": 0.39, "share_of_its_oxygens_on_Hf": 0.89}, "Ge": {"effective_coordination_number": 4.43, "oxygen_bond_angstrom": 1.809, "share_of_its_oxygens_on_Si": 0.0, "share_of_its_oxygens_on_Hf": 1.0}}, "Si_O_Si_bridges": 41, "oxygens_on_one_Si": 14, "O_O_bonds": 0}, "structure_from_the_learned_potentials": {"cell_angstrom": [10.5, 10.5, 29.0], "elements": "Si O Si O O O O O O Si O O O O Si Si O Si O Si O O O O Si O Si Si O O Si O O Si Si Si O O O Si O Si O O O Si Si Si Si O O O O O O O O O O O Si Si O O Si O O Si O O O O Hf O O O O O O O O O O O Hf Hf Hf O Hf O O O O O Hf Hf O O Hf O Hf O O O Hf O O O O Hf Hf O O Hf O O O O Hf Hf O O Hf Hf O O Hf O O Hf O O O Hf Hf O O O Hf O Hf O Hf O Ge Gd Ge O O O O Gd O Gd O O Gd Gd O O O O O O Gd", "tags": "111010101100101011100001100001100000100110101101111001101110001000011100111121222112111212221112212122221211222122212111211211122111122112212222111111111111111111111", "positions_angstrom": [[4.769, 9.791, 11.18], [10.388, 0.954, 10.396], [2.574, 8.693, 12.837], [9.895, 1.526, 6.212], [5.756, 4.145, 12.053], [2.95, 8.216, 5.49], [6.341, 5.973, 18.074], [3.954, 6.67, 8.915], [7.273, 2.304, 10.774], [8.072, 4.5, 14.111], [7.539, 0.433, 5.444], [5.524, 9.154, 5.415], [10.372, 6.731, 12.05], [8.316, 4.594, 7.856], [7.364, 0.761, 11.224], [4.426, 3.384, 8.738], [3.736, 2.118, 12.716], [7.018, 5.217, 8.716], [1.952, 2.304, 10.624], [0.412, 2.685, 6.755], [1.203, 8.597, 7.402], [1.874, 0.763, 8.38], [1.94, 2.366, 6.339], [6.44, 6.794, 8.504], [9.742, 7.111, 13.565], [10.326, 4.081, 6.19], [7.068, 9.426, 5.885], [8.041, 10.284, 8.485], [0.317, 2.795, 8.384], [5.977, 0.157, 11.822], [0.99, 4.562, 17.991], [9.375, 7.399, 7.436], [2.1, 6.208, 6.984], [9.219, 7.242, 5.818], [4.06, 9.236, 6.145], [2.875, 1.327, 7.19], [9.441, 2.54, 17.639], [3.12, 4.274, 8.41], [8.546, 5.795, 5.493], [7.182, 3.825, 11.394], [4.11, 9.119, 12.504], [1.636, 7.568, 6.212], [9.227, 8.662, 13.748], [5.764, 4.244, 8.385], [7.478, 4.95, 10.254], [3.462, 1.933, 11.111], [8.265, 1.59, 6.321], [5.081, 7.796, 8.726], [0.836, 7.128, 10.756], [4.454, 2.884, 10.262], [7.665, 10.231, 10.016], [0.289, 7.352, 5.285], [3.415, 0.221, 6.146], [0.374, 7.07, 14.762], [5.237, 8.688, 10.091], [9.588, 9.929, 8.149], [6.292, 8.665, 14.378], [3.696, 0.376, 10.644], [8.344, 0.525, 12.47], [7.849, 1.303, 7.9], [10.303, 8.498, 8.199], [2.657, 5.803, 8.459], [1.553, 6.056, 9.714], [7.112, 9.356, 7.517], [8.732, 4.411, 6.312], [4.313, 8.902, 7.696], [8.168, 8.371, 5.284], [0.945, 1.668, 9.433], [10.06, 5.337, 18.142], [10.48, 8.089, 9.764], [4.19, 2.051, 7.836], [7.878, 3.098, 5.819], [2.673, 2.067, 19.69], [3.376, 4.924, 13.97], [0.902, 5.985, 20.148], [4.23, 8.385, 19.674], [0.849, 4.212, 23.715], [2.255, 5.666, 17.959], [4.35, 4.212, 23.715], [0.85, 9.461, 23.716], [9.602, 1.803, 21.706], [4.319, 3.139, 19.285], [0.788, 8.52, 19.954], [7.85, 9.46, 23.715], [10.376, 2.282, 15.691], [4.622, 8.177, 15.222], [6.102, 7.282, 19.565], [4.351, 9.461, 23.715], [4.223, 9.808, 18.238], [6.101, 9.778, 21.896], [6.099, 1.805, 21.706], [9.601, 9.778, 21.895], [8.176, 9.644, 16.209], [2.265, 8.678, 18.009], [9.65, 6.991, 19.571], [2.599, 8.31, 23.286], [4.347, 7.021, 23.653], [4.157, 6.572, 16.28], [9.601, 3.061, 23.288], [2.9, 7.813, 14.182], [4.351, 5.646, 22.185], [7.852, 4.212, 23.716], [7.853, 7.019, 23.656], [4.352, 1.771, 23.662], [7.662, 10.12, 14.312], [2.6, 4.53, 21.897], [4.459, 0.642, 20.042], [2.518, 0.587, 18.37], [9.601, 4.525, 21.893], [6.101, 3.061, 23.289], [9.601, 8.31, 23.287], [7.797, 0.522, 19.688], [0.85, 7.019, 23.66], [4.352, 0.399, 22.19], [2.595, 7.056, 21.702], [9.488, 8.007, 17.796], [0.851, 1.77, 23.661], [4.29, 5.917, 19.912], [4.795, 3.714, 13.704], [8.064, 9.425, 18.205], [2.602, 1.808, 21.707], [5.616, 0.89, 17.751], [9.455, 1.726, 19.428], [2.6, 3.063, 23.29], [7.804, 3.022, 19.686], [0.838, 0.807, 20.116], [2.507, 7.163, 19.569], [6.102, 4.528, 21.897], [6.101, 7.054, 21.704], [6.046, 2.011, 19.491], [8.007, 5.786, 20.02], [6.602, 1.229, 14.996], [1.067, 2.279, 14.033], [7.852, 0.396, 22.188], [0.85, 5.648, 22.186], [10.007, 10.469, 18.229], [4.03, 9.822, 16.112], [7.85, 1.769, 23.658], [0.852, 0.398, 22.189], [7.911, 8.267, 19.841], [7.853, 5.645, 22.186], [9.604, 7.054, 21.704], [6.1, 8.311, 23.286], [2.602, 9.782, 21.898], [5.781, 1.954, 16.314], [10.328, 9.28, 15.812], [1.107, 9.897, 18.85], [9.012, 3.734, 15.179], [6.088, 8.79, 18.058], [9.494, 0.704, 14.698], [4.296, 2.558, 15.554], [2.74, 1.019, 14.758], [1.158, 3.961, 16.464], [8.041, 4.476, 18.058], [6.24, 3.26, 17.438], [8.558, 6.057, 13.925], [4.534, 4.933, 17.85], [0.035, 0.941, 12.579], [2.022, 7.951, 11.525], [1.136, 0.603, 16.105], [1.25, 3.354, 19.081], [8.276, 3.841, 12.61], [6.52, 4.369, 14.623], [1.704, 10.005, 13.279], [2.148, 5.882, 15.368]]}, "structure_after_r2SCAN": {"cell_angstrom": [10.5, 10.5, 29.0], "elements": "Si O Si O O O O O O Si O O O O Si Si O Si O Si O O O O Si O Si Si O O Si O O Si Si Si O O O Si O Si O O O Si Si Si Si O O O O O O O O O O O Si Si O O Si O O Si O O O O Hf O O O O O O O O O O O Hf Hf Hf O Hf O O O O O Hf Hf O O Hf O Hf O O O Hf O O O O Hf Hf O O Hf O O O O Hf Hf O O Hf Hf O O Hf O O Hf O O O Hf Hf O O O Hf O Hf O Hf O Ge Gd Ge O O O O Gd O Gd O O Gd Gd O O O O O O Gd", "tags": "111010101100101011100001100001100000100110101101111001101110001000011100111121222112111212221112212122221211222122212111211211122111122112212222111111111111111111111", "positions_angstrom": [[4.848, 9.769, 11.144], [10.31, 0.907, 10.26], [2.659, 8.542, 12.735], [9.895, 1.526, 6.212], [5.876, 4.083, 11.988], [2.95, 8.216, 5.49], [6.793, 5.664, 17.661], [3.954, 6.67, 8.915], [7.359, 2.282, 10.698], [8.217, 4.405, 14.063], [7.539, 0.433, 5.444], [5.524, 9.154, 5.415], [10.439, 6.548, 11.926], [8.316, 4.594, 7.856], [7.427, 0.747, 11.172], [4.426, 3.384, 8.738], [3.875, 1.994, 12.658], [7.028, 5.214, 8.708], [1.919, 2.145, 10.683], [0.412, 2.685, 6.755], [1.203, 8.597, 7.402], [1.874, 0.763, 8.38], [1.94, 2.366, 6.339], [6.442, 6.779, 8.475], [9.865, 6.969, 13.43], [10.326, 4.081, 6.19], [7.068, 9.426, 5.885], [8.041, 10.284, 8.485], [0.317, 2.795, 8.384], [6.019, 0.182, 11.774], [1.444, 4.253, 17.722], [9.375, 7.399, 7.436], [2.1, 6.208, 6.984], [9.219, 7.242, 5.818], [4.06, 9.236, 6.145], [2.875, 1.327, 7.19], [9.908, 2.266, 17.364], [3.12, 4.274, 8.41], [8.546, 5.795, 5.493], [7.309, 3.791, 11.338], [4.2, 9.062, 12.472], [1.636, 7.568, 6.212], [9.437, 8.55, 13.502], [5.764, 4.244, 8.385], [7.547, 4.953, 10.228], [3.482, 1.855, 11.082], [8.265, 1.59, 6.321], [5.091, 7.782, 8.705], [0.859, 7.06, 10.68], [4.413, 2.87, 10.254], [7.641, 10.174, 9.992], [0.289, 7.352, 5.285], [3.415, 0.221, 6.146], [0.543, 6.931, 14.562], [5.287, 8.65, 10.074], [9.588, 9.929, 8.149], [6.582, 8.464, 13.986], [3.727, 0.303, 10.602], [8.46, 0.455, 12.345], [7.849, 1.303, 7.9], [10.303, 8.498, 8.199], [2.657, 5.803, 8.459], [1.535, 5.988, 9.656], [7.112, 9.356, 7.517], [8.732, 4.411, 6.312], [4.313, 8.902, 7.696], [8.168, 8.371, 5.284], [0.916, 1.643, 9.402], [10.541, 5.086, 17.786], [10.497, 8.07, 9.751], [4.19, 2.051, 7.836], [7.878, 3.098, 5.819], [3.168, 1.719, 19.289], [3.59, 4.746, 13.872], [1.376, 5.623, 19.745], [4.65, 8.039, 19.302], [1.33, 3.842, 23.292], [2.723, 5.338, 17.613], [4.831, 3.842, 23.292], [1.33, 9.091, 23.293], [10.082, 1.432, 21.283], [4.786, 2.801, 18.914], [1.24, 8.159, 19.541], [8.331, 9.09, 23.292], [10.662, 2.147, 15.427], [4.889, 7.97, 14.777], [6.53, 6.922, 19.17], [4.832, 9.09, 23.292], [4.673, 9.454, 17.878], [6.582, 9.408, 21.473], [6.579, 1.435, 21.283], [10.082, 9.407, 21.472], [8.445, 9.496, 15.95], [2.703, 8.344, 17.602], [10.095, 6.682, 19.172], [3.08, 7.94, 22.863], [4.828, 6.65, 23.23], [4.528, 6.472, 15.972], [10.082, 2.691, 22.865], [3.044, 7.572, 13.968], [4.832, 5.275, 21.762], [8.333, 3.841, 23.293], [8.334, 6.649, 23.233], [4.832, 1.401, 23.24], [7.896, 9.926, 14.082], [3.081, 4.16, 21.474], [4.911, 0.287, 19.648], [2.997, 0.26, 17.956], [10.082, 4.155, 21.47], [6.582, 2.69, 22.866], [10.082, 7.94, 22.864], [8.242, 0.184, 19.346], [1.331, 6.649, 23.237], [4.833, 0.028, 21.767], [3.075, 6.686, 21.279], [9.858, 7.721, 17.42], [1.332, 1.4, 23.238], [4.769, 5.576, 19.501], [4.981, 3.541, 13.618], [8.449, 9.104, 17.911], [3.083, 1.438, 21.285], [6.063, 0.522, 17.413], [9.909, 1.381, 19.091], [3.081, 2.692, 22.867], [8.273, 2.67, 19.333], [1.329, 0.451, 19.719], [2.977, 6.819, 19.181], [6.582, 4.158, 21.475], [6.582, 6.683, 21.281], [6.516, 1.698, 19.128], [8.477, 5.44, 19.622], [6.752, 1.062, 14.582], [1.306, 2.138, 13.783], [8.332, 0.025, 21.765], [1.331, 5.277, 21.763], [10.412, 10.127, 17.906], [4.41, 9.591, 15.75], [8.331, 1.399, 23.235], [1.333, 0.028, 21.766], [8.346, 7.907, 19.5], [8.334, 5.274, 21.763], [10.084, 6.683, 21.281], [6.581, 7.94, 22.863], [3.082, 9.412, 21.476], [6.102, 1.659, 16.043], [10.635, 9.156, 15.522], [1.563, 9.568, 18.458], [9.189, 3.665, 15.134], [6.514, 8.458, 17.746], [9.705, 0.607, 14.496], [4.577, 2.424, 15.497], [3.03, 0.847, 14.617], [1.52, 3.691, 16.169], [8.514, 4.167, 17.629], [6.71, 2.884, 17.163], [8.661, 5.97, 13.864], [5.001, 4.601, 17.33], [0.201, 0.791, 12.414], [2.076, 7.89, 11.397], [1.385, 0.525, 15.906], [1.725, 3.013, 18.754], [8.404, 3.765, 12.552], [6.67, 4.238, 14.58], [1.785, 9.801, 13.265], [2.347, 5.761, 15.241]]}, "run_times": ["melt and quench of 2 cells with the learned potential PET-MAD, 64 runs (165 atoms): 3,140 to 6,475 s each on 4 vCPUs (AMD EPYC, Intel Xeon).", "r²SCAN relaxation in VASP, 128 runs (165 atoms): 1,196 to 7,557 s each on 16 vCPUs (AMD EPYC, Intel Xeon).", "HSE06 single point in VASP, 4 runs (165 atoms): 1,632 to 2,377 s each on 16 vCPUs (AMD EPYC)."]}